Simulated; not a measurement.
{"formula": "Bi2InNbO7", "space_group": "Imma", "property": "relaxed structure and formation energy", "method": {"name": "r²SCAN", "program": "dft", "known_error": "On oxides and halides in our tests, it missed measured formation enthalpies by 0.07 eV per atom and volumes by 1% on average. Its competing phases and elements may have used one too. Put on one zero, their energies agreed within 0.13 meV per atom in nine of ten, but about one magnetic run in fifty ended in another state."}, "notes": ["A learned potential took the relaxation's first steps, and DFT finished it. No distortion of lower symmetry was looked for, except any that an order of spins or orbitals brings, so the crystal may be unstable against one.", "The values with spin–orbit coupling rest on a further run, with no atom moved. All the others leave it out. In our tests on four compounds of Pb, formation energies lay 0.12 eV per atom below measured enthalpies on average without the coupling, and 0.03 below with it.", "The hull is built from a list of measured and predicted phases of these elements, in the same method. Most of those were relaxed by a learned potential and then loosely by DFT, which in a few left the potential's cell as it was.", "In our tests the cohesive energies of 22 transition metals missed by 0.4 eV per atom on average, and a compound carries its elements' errors in proportion.", "Without spin–orbit coupling, which lowers free atoms of Tl, Pb, Bi and Po, the cohesive energy is too high.", "A label such as Bi1 counts that element's sites, in the structure's order.", "Our list of phases has no other structure of this formula, so none was compared.", "The relaxed crystal is itself among the listed phases, one from the Materials Project.", "The gap of an oxide of Zn, Cd, In or tetravalent Sn in r²SCAN is often half the real one.", "With spin–orbit coupling a gap in r²SCAN is usually too narrow, so it needn't be nearer the real one than the gap without."], "values": {"formation_energy_eV_per_atom": -1.915, "energy_above_hull_meV_per_atom": 58, "cohesive_energy_eV_per_atom": 4.94, "band_gap_eV": 2.38, "gap_is_direct": true, "least_direct_gap_eV": 2.38, "density_g_per_cm3": 8.09, "volume_Å3_per_atom": 13.76, "magnetic_order": "none", "formation_energy_with_spin_orbit_eV_per_atom": -1.82, "band_gap_with_spin_orbit_eV": 2.03, "least_direct_gap_with_spin_orbit_eV": 2.03, "dimensions_of_bonding": 3, "is_polar": false, "nearest_neighbours_Å": {"Nb–O": 1.96, "In–O": 2.15, "Bi–O": 2.27}, "neighbours": {"Bi1": "8 O (2 at 2.35, 2 at 2.49 and 4 at 2.65 Å) [distorted BiO₈ cube]", "Bi2": "8 O (2 at 2.27, 4 at 2.51 and 2 at 2.85 Å)", "In": "6 O (2 at 2.15 and 4 at 2.19 Å) [InO₆ octahedron, angles 79 to 101°]", "Nb": "6 O (2 at 1.96 and 4 at 1.99 Å) [NbO₆ octahedron, angles 85 to 95°]", "O1": "4 Bi (2 at 2.27 and 2 at 2.35 Å)", "O2": "2 Nb at 1.96 Å (150° apart) and 2 Bi at 2.85 Å", "O3": "2 In at 2.15 Å (121° apart) and 2 Bi at 2.49 Å", "O4": "1 Nb at 1.99 Å, 1 In at 2.19 Å (Nb–O–In 128°) and 2 Bi at 2.51 and 2.65 Å"}, "shortest_distances_of_other_pairs_Å": {"Bi–Bi": 3.74, "Bi–Nb": 3.74, "In–In": 3.74, "Bi–In": 3.77, "In–Nb": 3.77, "Nb–Nb": 3.79}, "lowest_mixture_of_other_formulas": [{"formula": "Bi4Nb2O11", "space_group": "P-1", "share_of_atoms": 0.773, "formation_energy_eV_per_atom": -2.01, "structure_is_by_analogy": true}, {"formula": "In2O3", "space_group": "Ia-3", "share_of_atoms": 0.227, "formation_energy_eV_per_atom": -1.851, "structure_is_from": "the Materials Project"}], "energy_above_that_mixture_meV_per_atom": 58}, "measured": ["Measured on Bi2InNbO7 (Fd-3m): band gap 2.7 eV.", "Measured on Bi2InNbO7 (Fd-3m): optical gap 2.7 eV (powder, diffuse reflectance)."], "structure": {"cell": {"a": 7.479, "b": 7.578, "c": 10.682}, "sites": [["Bi", "4a", 0, 0, 0], ["Bi", "4c", 0.25, 0.25, 0.25], ["In", "4d", 0.25, 0.25, 0.75], ["Nb", "4b", 0, 0, 0.5], ["O", "4e", 0, 0.25, 0.1295], ["O", "4e", 0, 0.25, 0.4518], ["O", "4e", 0, 0.25, 0.8492], ["O", "16j", 0.1955, 0.0259, 0.6256]], "relaxed_in": "r²SCAN", "before_relaxation": {"source": "a calculated one from the Materials Project", "space_group": "Imma", "cell": {"a": 7.567, "b": 7.656, "c": 10.821}, "sites": [["Bi", "4a", 0, 0, 0], ["Bi", "4c", 0.25, 0.25, 0.25], ["In", "4d", 0.25, 0.25, 0.75], ["Nb", "4b", 0, 0, 0.5], ["O", "4e", 0, 0.25, 0.1299], ["O", "4e", 0, 0.25, 0.451], ["O", "4e", 0, 0.25, 0.8514], ["O", "16j", 0.1968, 0.0247, 0.6261]]}}, "notes_on_the_results": {"notes": ["Through its 8 O, Bi1 shares edges with 6 Bi, 4 In and 2 Nb. Through its 8 O, Bi2 shares edges with 6 Bi, 2 In and 4 Nb. Through its 6 O, In shares edges with 6 Bi, and corners with 2 In (In–O–In 121°) and 4 Nb. Through its 6 O, Nb shares edges with 6 Bi, and corners with 4 In and 2 Nb (Nb–O–Nb 150°).", "The formation energy is relative to rhombohedral Bi, tetragonal In, bcc Nb and O₂ molecules.", "No moments survive from a start with parallel spins.", "The band gap is direct, at the zone-boundary point k = (0, 0, 1). Here k is in the reciprocal axes of the conventional cell."]}, "run_times": {"relaxation_and_ground_state": ["The learned potential PET-MAD, first guess at the structure, which DFT may not use (22 atoms): 9 s on 4 vCPUs (Intel Xeon).", "r²SCAN single point, 3 runs (22 atoms): from 8 s (3×3×3 k-mesh) to 20 s (5×5×5 k-mesh) on 4 vCPUs (AMD EPYC), summing to 43 s.", "r²SCAN relaxation (22 atoms, 3×3×3 k-mesh, 5 steps): 15 s on 4 vCPUs (AMD EPYC).", "r²SCAN single point with band energies (22 atoms, 3×3×3 k-mesh, bands at 56 k-points): 11 s on 16 vCPUs (AMD EPYC).", "r²SCAN single point with band energies (22 atoms, 3×3×3 k-mesh, bands at 4 k-points): 13 s on 4 vCPUs (AMD EPYC).", "r²SCAN+SOC single point with band energies, 2 runs (22 atoms, 3×3×3 k-mesh): 18 s (bands at 10 k-points) and 18 s (with a search for the band edges over many further k-points) on 16 vCPUs (AMD EPYC).", "Together these used 18 vCPU-minutes."]}}